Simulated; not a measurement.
{"formula": "La4RhPSe2", "space_group": "P2/m", "property": "relaxed structure and formation energy", "method": {"name": "r²SCAN+rVV10", "program": "dft"}, "notes": ["A learned potential took the relaxation's first steps, and DFT finished it. No distortion of lower symmetry was looked for, except any that an order of spins or orbitals brings, so the crystal may be unstable against one.", "The hull is built from a list of measured and predicted phases of these elements, in the same method. Most of those were relaxed by a learned potential and then loosely by DFT, which in a few left the potential's cell as it was.", "In our tests the cohesive energies of 22 transition metals missed by 0.4 eV per atom on average, and a compound carries its elements' errors in proportion.", "The states at the Fermi level are averaged over about 0.1 eV.", "A label such as La1 counts that element's sites, in the structure's order.", "Our list of phases has no other structure of this formula, so none was compared."], "values": {"formation_energy_eV_per_atom": -1.753, "energy_above_hull_meV_per_atom": 81, "cohesive_energy_eV_per_atom": 5.71, "band_gap_eV": 0.0, "states_at_fermi_level_per_eV_per_atom": 0.83, "unenhanced_sommerfeld_coefficient_mJ_per_K2_per_mol_of_atoms": 1.95, "density_g_per_cm3": 6.33, "volume_Å3_per_atom": 27.79, "magnetic_order": "none", "dimensions_of_bonding": 3, "is_polar": false, "nearest_neighbours_Å": {"La–Rh": 2.86, "La–P": 2.95, "La–Se": 3.07}, "neighbours": {"La1": "1 Rh at 2.86 Å, 2 P at 2.98 Å and 3 Se (2 at 3.11 and 1 at 3.16 Å)", "La2": "1 P at 2.95 Å, 2 Rh at 2.97 Å and 3 Se (1 at 3.07 and 2 at 3.11 Å) [LaPSe₃, with angles of 85, 87, 90 and 176°]", "Rh": "6 La (2 at 2.86 and 4 at 2.97 Å) [octahedron]", "P": "6 La (2 at 2.95 and 4 at 2.98 Å)", "Se1": "6 La (2 at 3.07 and 4 at 3.11 Å)", "Se2": "6 La (4 at 3.11 and 2 at 3.16 Å)"}, "lowest_mixture_of_other_formulas": [{"formula": "La3PSe2", "space_group": "C2/m", "share_of_atoms": 0.75, "formation_energy_eV_per_atom": -2.187, "structure_is_by_analogy": true}, {"formula": "LaRh", "space_group": "P6_3/mmc", "share_of_atoms": 0.25, "formation_energy_eV_per_atom": -0.777, "structure_is_from": "Alexandria"}], "energy_above_that_mixture_meV_per_atom": 81}, "structure": {"cell": {"a": 7.396, "b": 4.223, "c": 7.483, "beta": 107.96}, "sites": [["La", "2m", 0.2476, 0, 0.7727], ["La", "2n", 0.244, 0.5, 0.2337], ["Rh", "1a", 0, 0, 0], ["P", "1e", 0.5, 0.5, 0], ["Se", "1f", 0, 0.5, 0.5], ["Se", "1g", 0.5, 0, 0.5]], "relaxed_in": "r²SCAN+rVV10", "before_relaxation": {"source": "a calculated one from the Alexandria database", "space_group": "P2/m", "cell": {"a": 7.434, "b": 4.232, "c": 7.517, "beta": 108.15}, "sites": [["La", "2m", 0.2508, 0, 0.7711], ["La", "2n", 0.2438, 0.5, 0.2325], ["Rh", "1a", 0, 0, 0], ["P", "1e", 0.5, 0.5, 0], ["Se", "1f", 0, 0.5, 0.5], ["Se", "1g", 0.5, 0, 0.5]]}}, "notes_on_the_results": {"notes": ["Through its 2 P and 3 Se, La1 shares edges with 8 La, and corners with 9 La (La–P/Se–La 85 to 180°). Through its 1 P and 3 Se, La2 shares edges with 5 La, and corners with 10 La (La–P/Se–La 85 to 180°). That count leaves out Rh.", "The formation energy is relative to double hcp La, fcc Rh, black P (measured enthalpies usually start from red P or else from white P, which lies higher) and trigonal Se.", "No lower state came from starting with parallel or opposed spins."], "on_the_method": {"known_error": "On compounds with a large volume per atom in our tests, it missed measured formation enthalpies by 0.06 eV per atom and volumes by 1.7% on average. Its competing phases and elements may have used any of our builds. Put on one zero, their energies agreed within 0.13 meV per atom in nine of ten, but about one magnetic run in fifty ended in another state."}}, "run_times": {"relaxation_and_ground_state": ["The learned potential PET-MAD, first guess at the structure, which DFT may not use (8 atoms): 13 s on 4 vCPUs (AMD EPYC).", "r²SCAN+rVV10 single point, 4 runs (8 atoms): from 7 s (144 k-points, light settings) to 12 s (48 k-points, spin-polarised) on 4 vCPUs (AMD EPYC), summing to 35 s.", "r²SCAN+rVV10 single point, 15 runs: from 7 s (8 atoms, 144 k-points, spin-polarised, light settings) to 29 s (16 atoms, 84 k-points, spin-polarised, light settings) on 16 vCPUs, summing to 3.3 min.", "r²SCAN+rVV10 relaxation (8 atoms, 168 k-points, 5 steps): 19 s on 16 vCPUs (AMD EPYC).", "r²SCAN+rVV10 single point with band energies (8 atoms, 224 k-points, bands at 311 k-points): 13 s on 16 vCPUs (AMD EPYC).", "Together these used 65 vCPU-minutes."]}}